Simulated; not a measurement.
{"property": "hyperfine couplings of a paramagnetic defect, as ESR and ENDOR would see them", "host": "bixbyite Y₂O₃", "formula": "Y2O3", "defect": "a vacancy of O next to a vacancy of O", "symbol": "v_O–v_O", "charge": 1, "spin_S": "1/2", "method": "Every coupling is calculated by DFT, and not measured, in the plane-wave PAW program VASP 6.6.1 (a patched build), with the tensors as in Szász, Hornos, Marsman and Gali (Phys. Rev. B 88, 075202). Each is under its method's name: the screened hybrid HSE06; DD-PBE0, an unscreened hybrid with a share of 1/ε∞ = 0.267 of exact exchange (with ε∞ from r²SCAN in our DFT code); the meta-GGA r²SCAN; or the GGA PBEsol. With less exact exchange a trapped carrier tends to spread further. The cell has 160 sites, on r²SCAN's lattice from our DFT code, with the Γ point alone, a cutoff of 400 eV and the PAW files O and Y_sv. The starting structure and the spin came from an earlier search over sites, shapes and spins, in r²SCAN and HSE06 in our DFT code. HSE06 relaxed it at that spin, aiming at forces under 0.05 eV/Å. Each method was then made self-consistent at that one structure and spin, from HSE06's orbitals. The contact term includes VASP's perturbative term for the core's polarisation at O, which VASP finds with a GGA's potential in every method. It leaves out the frozen core's polarisation at Y. The calculation is scalar-relativistic, with no spin–orbit coupling, and so has no g shift and no orbital term. It has no vibrations either. Nuclear spins, moments and abundances are from EasySpin's table, after Stone (IAEA INDC(NDS)-0658 and 0650).", "lab_check": "Couplings of a host's own d metal, or of a guest like it, with spin in its d shell are hardly checked, and may be as poor as those of other transition metals. For transition-metal guests' own nuclei, the method missed its check against 28 measured couplings: HSE06's median error in a coupling's size was 39%, with 8 within 30%. DD-PBE0's was 39%, r²SCAN's 51% and PBEsol's 48%. Even the 16 d³ and d⁵ ions of V to Fe, which have little orbital moment, were all too small in size in HSE06, by 30 to 57%. The 5 d⁷ and d⁸ ions of Co, Ni and Cu, whose orbital term is left out, were all too large, by 15 to 216%. For nuclei other than transition-metal guests' own, the method passed its check against 73 measured couplings of 45 centres: HSE06's median error in a coupling's size was 7%, with 65 within 30%. DD-PBE0's was 7%, r²SCAN's 10% and PBEsol's 19%. HSE06's median error in 16 measured quadrupole couplings' sizes was 8%, and 58 of 71 centres had the point group of their source's model. Signs weren't checked, and many of the measured values were read from abstracts or from others' tables. Another 8 measured centres have no finished calculation.", "known_error": "In tests in HSE06 on a few centres, the largest coupling of the atom with the most spin changed by up to 7% in a cell twice as large (5 centres, in SiC, AlN, Si₃N₄ and HfO₂), by up to 3% with a higher cutoff and finer grids (9 centres), and by under 1% when relaxed further (10). In the first two of those tests, weaker couplings changed by up to 11% and 6%. All of those were at the Γ point. For five more centres in smaller cells of InGaZnO₄, In₂O₃ and ZnO, three of them at a mean-value point, the higher cutoff and finer grids changed none by over 4%. In narrower gaps the spin reaches further, and the errors are larger: for Se⁺ in Si, in PBEsol, 512 sites on a mesh changed the nearest Si's coupling by about 20%, and a weaker one by over a factor of two. Each PAW file was tested on a few small radicals or free ions, against all-electron X2C in PySCF in the same functional, with the coupling's operator by our own code. Each isotope below has VASP's error in a for the worst test with s-like spin, and for the worst with pure p or d spin, whose a comes from polarisation alone, where there was such a test. Those errors are percentages of the all-electron HSE06 value, and a positive one lies on the side away from zero. With p or d spin, much of r²SCAN's and PBEsol's difference from HSE06 in a is this error in the core's treatment, so b and the atoms' spins compare the functionals more fairly. The field gradients weren't tested in that way. Quadrupole couplings of B, Zn, Ga, Ge and In may be somewhat off. Searching 61 defects again, with three times the random moves, found a lower state at 7 of their 183 stable charges (4%).", "definitions": "Couplings are for H = S·A·I, with the state's whole spin S, and include the sign of the isotope's magnetic moment. The isotropic part a is the contact term. The axial part b is half of the dipolar principal value of largest size, so an axial tensor has a + 2b along its axis and a − b across it. At g = 2, 28.0 MHz splits a line by 1 mT. Vzz is the electric field gradient's principal value of largest size, and η is |Vxx − Vyy|/|Vzz|. In the methods other than HSE06, b and Vzz are from the principal values whose axes lie nearest to HSE06's. An atom's spin is the net spin, in electrons, of all the space that is nearer to it than to any other atom, so a vacancy's is shared among its neighbours. The parts by angular momentum are those within its PAW sphere, which misses much of a diffuse orbital and can take in some of a neighbour's. Places are in Å from the defect's middle. They and the axes are in the Cartesian frame of the primitive cell below. A small v is a vacancy.", "notes": ["Spin lies in the d shell of Y. Except in high-spin d⁵ and octahedral d³, the missing orbital term can change its couplings by up to a factor of three, or even their sign."], "structure_in_HSE06": {"in_words": "A 4-fold site of O is empty. A 4-fold site of O is empty. The two empty sites are 3.12 Å apart.", "atoms_as_element_x_y_z_spin": ["Y 0.00 0.00 -1.75 0.18", "Y -0.07 2.68 1.42 0.08", "Y 0.07 -2.68 1.42 0.08", "Y 2.71 0.28 1.44 0.11", "Y -2.71 -0.28 1.44 0.11", "Y -2.36 -2.71 -1.31 0.13", "Y 2.36 2.71 -1.31 0.13", "O -1.37 -1.59 2.80 0.01", "O 1.37 1.59 2.80 0.01", "O 1.49 1.27 -2.82 0.03", "O -1.49 -1.27 -2.82 0.03", "O -3.87 -1.59 -0.09 0.03", "O 3.87 1.59 -0.09 0.03", "O 1.48 3.97 0.33 0.02", "O -1.48 -3.97 0.33 0.02"]}, "spin_on_all_atoms_by_element": {"HSE06": {"O": 0.17, "Y": 0.83}, "DD-PBE0": {"O": 0.17, "Y": 0.83}, "r²SCAN": {"O": 0.17, "Y": 0.83}, "PBEsol": {"O": 0.18, "Y": 0.82}}, "isotopes": {"⁸⁹Y": {"I": "1/2", "γ/2π_MHz/T": -2.095, "natural_abundance_percent": 100.0, "tests_on_radicals": {"with pure d spin": "none", "with s-like spin": {"all_electron_a_in_HSE06_MHz": -782, "VASP's_error_percent": {"HSE06": 3, "r²SCAN": 4, "PBEsol": 3}}, "VASP's_error_in_b_in_HSE06_percent": 8}}, "¹⁷O": {"I": "5/2", "γ/2π_MHz/T": -5.774, "Q_barn": -0.0256, "natural_abundance_percent": 0.038, "tests_on_radicals": {"with s-like spin": {"all_electron_a_in_HSE06_MHz": -275, "VASP's_error_percent": {"HSE06": 3, "r²SCAN": 15, "PBEsol": 6}}, "with pure p spin": {"all_electron_a_in_HSE06_MHz": -58.8, "VASP's_error_percent": {"HSE06": 5, "r²SCAN": 69, "PBEsol": 19}}, "VASP's_error_in_b_in_HSE06_percent": 2}}}, "about_the_shells": "No symmetry was imposed on the runs. The approximate point group has those of the crystal's operations that keep the nearby atoms within 0.07 Å (0.2 Å in a flexible network, if its bonds match), and the main spins and their couplings within 15%, in HSE06 or on a mesh if one was run. Spins and tensors are averaged over it, since the supercell and its k-point often have less symmetry than the defect. Where they split like nuclei by more than that, the group found is too low. A shell is the nuclei of one element that lie about as far from the defect's middle and whose principal values match within about 5% of the largest, by symmetry or by chance. Its values are their mean, and its place, neighbours and axis are those of one of them. Only the defect's own atoms, those with the most spin and the most strongly coupled are given, and none that lies nearly as close to the defect's image in the next cell. The values are for one frozen structure, whose spin can be gathered on fewer atoms than ESR finds. A real centre that hops or tunnels between like distortions shows their average, and one on another of the host's sites may differ.", "approximate_point_group": "C2", "shells": [{"nucleus": "⁸⁹Y", "count": 2, "place_Å": "-2.71 -0.28 1.44", "from_the_nearest_atom_with_the_most_spin_Å": 4.19, "neighbours": "5 O at 2.22 to 2.32 Å", "spin_on_each_atom": {"HSE06": 0.112, "DD-PBE0": 0.112, "r²SCAN": 0.114, "PBEsol": 0.11}, "spin_in_its_sphere_in_HSE06": {"s": 0.008, "p": 0.016, "d": 0.037, "f": 0.001}, "isotropic_a_MHz": {"HSE06": -37.8, "DD-PBE0": -38.0, "r²SCAN": -40.5, "PBEsol": -37.0}, "axial_b_MHz": {"HSE06": -2.26, "DD-PBE0": -2.3, "r²SCAN": -2.46, "PBEsol": -2.1}, "principal_values_in_HSE06_MHz": [-42.3, -35.9, -35.3], "axis_of_b_in_HSE06": "0.70 -0.29 -0.65"}, {"nucleus": "⁸⁹Y", "count": 2, "place_Å": "-2.36 -2.71 -1.31", "from_the_nearest_atom_with_the_most_spin_Å": 3.62, "neighbours": "5 O at 2.18 to 2.30 Å", "spin_on_each_atom": {"HSE06": 0.132, "DD-PBE0": 0.132, "r²SCAN": 0.137, "PBEsol": 0.118}, "spin_in_its_sphere_in_HSE06": {"s": 0.005, "p": 0.031, "d": 0.039, "f": 0.003}, "isotropic_a_MHz": {"HSE06": -26.9, "DD-PBE0": -27.2, "r²SCAN": -28.0, "PBEsol": -22.7}, "axial_b_MHz": {"HSE06": -4.58, "DD-PBE0": -4.62, "r²SCAN": -5.33, "PBEsol": -4.23}, "principal_values_in_HSE06_MHz": [-36.1, -22.6, -22.1], "axis_of_b_in_HSE06": "0.64 0.55 0.54"}, {"nucleus": "⁸⁹Y", "count": 1, "role": "the one with the most spin in HSE06", "place_Å": "0.00 0.00 -1.75", "neighbours": "4 O at 2.23 to 2.24 Å", "spin_on_each_atom": {"HSE06": 0.18, "DD-PBE0": 0.18, "r²SCAN": 0.17, "PBEsol": 0.197}, "spin_in_its_sphere_in_HSE06": {"s": -0.003, "p": 0.038, "d": 0.062, "f": 0.002}, "isotropic_a_MHz": {"HSE06": 16.9, "DD-PBE0": 17.4, "r²SCAN": 16.4, "PBEsol": 7.22}, "axial_b_MHz": {"HSE06": -6.27, "DD-PBE0": -6.34, "r²SCAN": -6.38, "PBEsol": -6.06}, "principal_values_in_HSE06_MHz": [24.2, 22.1, 4.35], "axis_of_b_in_HSE06": "0.70 0.72 0.00"}, {"nucleus": "⁸⁹Y", "count": 2, "place_Å": "-0.07 2.68 1.42", "from_the_nearest_atom_with_the_most_spin_Å": 4.15, "neighbours": "5 O at 2.21 to 2.29 Å", "spin_on_each_atom": {"HSE06": 0.079, "DD-PBE0": 0.08, "r²SCAN": 0.077, "PBEsol": 0.076}, "spin_in_its_sphere_in_HSE06": {"s": 0.003, "p": 0.019, "d": 0.017, "f": 0.002}, "isotropic_a_MHz": {"HSE06": -18.1, "DD-PBE0": -18.4, "r²SCAN": -18.6, "PBEsol": -15.4}, "axial_b_MHz": {"HSE06": -2.98, "DD-PBE0": -3.01, "r²SCAN": -3.35, "PBEsol": -2.74}, "principal_values_in_HSE06_MHz": [-24.0, -15.2, -15.0], "axis_of_b_in_HSE06": "-0.45 0.59 0.67"}, {"nucleus": "¹⁷O", "count": 2, "place_Å": "3.87 1.59 -0.09", "from_the_nearest_atom_with_the_most_spin_Å": 4.5, "neighbours": "4 Y at 2.24 to 2.32 Å", "spin_on_each_atom": {"HSE06": 0.026, "DD-PBE0": 0.026, "r²SCAN": 0.027, "PBEsol": 0.024}, "spin_in_its_sphere_in_HSE06": {"s": 0.001, "p": 0.006}, "isotropic_a_MHz": {"HSE06": -6.68, "DD-PBE0": -6.84, "r²SCAN": -8.05, "PBEsol": -5.2}, "core's_part_of_a_in_HSE06_MHz": 0.99, "axial_b_MHz": {"HSE06": -1.65, "DD-PBE0": -1.69, "r²SCAN": -1.95, "PBEsol": -1.47}, "principal_values_in_HSE06_MHz": [-9.98, -5.13, -4.92], "axis_of_b_in_HSE06": "0.96 0.23 0.13", "quadrupole_coupling_eQVzz/h_MHz": {"HSE06": -0.59, "DD-PBE0": -0.6, "r²SCAN": -0.67, "PBEsol": -0.59}, "η_in_HSE06": 0.86}, {"nucleus": "¹⁷O", "count": 2, "place_Å": "3.93 3.71 -2.44", "from_the_nearest_atom_with_the_most_spin_Å": 5.45, "neighbours": "4 Y at 2.18 to 2.35 Å", "spin_on_each_atom": {"HSE06": 0.006, "DD-PBE0": 0.006, "r²SCAN": 0.007, "PBEsol": 0.007}, "spin_in_its_sphere_in_HSE06": {"s": 0.001, "p": 0.004}, "isotropic_a_MHz": {"HSE06": -6.04, "DD-PBE0": -6.03, "r²SCAN": -6.88, "PBEsol": -5.48}, "core's_part_of_a_in_HSE06_MHz": 0.64, "axial_b_MHz": {"HSE06": -0.93, "DD-PBE0": -0.93, "r²SCAN": -1.07, "PBEsol": -0.97}, "principal_values_in_HSE06_MHz": [-7.9, -5.12, -5.08], "axis_of_b_in_HSE06": "0.75 0.17 -0.64", "quadrupole_coupling_eQVzz/h_MHz": {"HSE06": -0.73, "DD-PBE0": -0.74, "r²SCAN": -0.81, "PBEsol": -0.69}, "η_in_HSE06": 0.48}, {"nucleus": "¹⁷O", "count": 2, "place_Å": "1.48 3.97 0.33", "from_the_nearest_atom_with_the_most_spin_Å": 4.72, "neighbours": "4 Y at 2.25 to 2.36 Å", "spin_on_each_atom": {"HSE06": 0.019, "DD-PBE0": 0.02, "r²SCAN": 0.02, "PBEsol": 0.017}, "spin_in_its_sphere_in_HSE06": {"p": 0.003}, "isotropic_a_MHz": {"HSE06": -4.26, "DD-PBE0": -4.41, "r²SCAN": -5.3, "PBEsol": -2.67}, "core's_part_of_a_in_HSE06_MHz": 0.55, "axial_b_MHz": {"HSE06": -1.09, "DD-PBE0": -1.13, "r²SCAN": -1.37, "PBEsol": -0.88}, "principal_values_in_HSE06_MHz": [-6.44, -3.3, -3.05], "axis_of_b_in_HSE06": "0.20 0.98 0.07", "quadrupole_coupling_eQVzz/h_MHz": {"HSE06": 0.53, "DD-PBE0": 0.53, "r²SCAN": 0.53, "PBEsol": 0.49}, "η_in_HSE06": 0.75}, {"nucleus": "¹⁷O", "count": 2, "place_Å": "1.53 -1.30 2.48", "from_the_nearest_atom_with_the_most_spin_Å": 4.68, "neighbours": "4 Y at 2.23 to 2.34 Å", "spin_on_each_atom": {"HSE06": -0.017, "DD-PBE0": -0.018, "r²SCAN": -0.022, "PBEsol": -0.009}, "spin_in_its_sphere_in_HSE06": {"s": -0.001, "p": -0.004}, "isotropic_a_MHz": {"HSE06": 4.52, "DD-PBE0": 4.62, "r²SCAN": 6.21, "PBEsol": 2.78}, "core's_part_of_a_in_HSE06_MHz": -0.64, "axial_b_MHz": {"HSE06": 0.73, "DD-PBE0": 0.76, "r²SCAN": 1.04, "PBEsol": 0.37}, "principal_values_in_HSE06_MHz": [5.97, 3.82, 3.77], "axis_of_b_in_HSE06": "0.40 -0.43 0.81", "quadrupole_coupling_eQVzz/h_MHz": {"HSE06": -0.7, "DD-PBE0": -0.7, "r²SCAN": -0.76, "PBEsol": -0.71}, "η_in_HSE06": 0.58}], "agreement_between_methods": {"about": "Each is against HSE06. The overlap is 1 − Σ|s − s′|/Σ(|s| + |s′|) over all atoms, and is 1 where their spins are the same. The counts and the mean are over the shells above that have a principal value of 5 MHz or more in HSE06, and the mean is of the changes' sizes, in the principal value whose axis lies nearest to that of HSE06's largest. DD-PBE0 has nearly HSE06's share of exact exchange in this host, so their agreement is little test.", "DD-PBE0": {"overlap_of_the_atoms'_spins": 1.0, "shells_with_the_same_sign_of_a": "8 of 8", "same_strongest_shell": true, "mean_change_in_the_largest_principal_value_percent": 2}, "r²SCAN": {"overlap_of_the_atoms'_spins": 0.97, "shells_with_the_same_sign_of_a": "8 of 8", "same_strongest_shell": true, "mean_change_in_the_largest_principal_value_percent": 15}, "PBEsol": {"overlap_of_the_atoms'_spins": 0.95, "shells_with_the_same_sign_of_a": "8 of 8", "same_strongest_shell": true, "mean_change_in_the_largest_principal_value_percent": 21}}, "host_crystal": {"space_group": "Ia-3", "primitive_cell_Å": ["5.3045 5.3045 5.3045", "5.3045 -5.3045 -5.3045", "-5.3045 5.3045 -5.3045"], "supercell_matrix": [[-1, 1, 0], [0, -1, 1], [1, 2, 1]], "nearest_image_Å": 15}, "run_times": ["a rough start in PBEsol or PBEsol+U, an HSE06 relaxation, and the couplings in HSE06 and then in the three other methods, in VASP (158 atoms): 5,287 s on 32 vCPUs (AMD EPYC)."]}